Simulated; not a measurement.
{"formula": "CaPd4Ga8", "space_group": "I4/mmm", "property": "electric field gradients and quadrupole couplings", "method": {"name": "r²SCAN", "program": "our DFT code", "known_error": "In our tests on 74 crystals, 83 quadrupole couplings of various elements lay typically 10% from the measured ones, and within 25% four times in five, though small ones can be far off."}, "notes": ["The gradients are for atoms at rest. Vzz is the tensor's principal value of largest size. A coupling is the size of eQVzz/h, for the isotope's tabulated quadrupole moment Q (Stone, IAEA, INDC(NDS)-0833, 2021). A site's number counts its element's sites in the structure's order.", "The gradient at Pd is what is left of large parts that cancel. In our repeats of gradients over 0.3 × 10²¹ V/m² that passed our other checks, our DFT code's and VASP's sizes differed by over a quarter at 3 of 36 sites of Pd and 12 of 55 of Pt."], "caution": "Some of these results are doubtful; see the notes after them.", "values": {"sites": {"Ca": {"Vzz_1e21_V_per_m2": 1.28, "asymmetry": 0.0, "isotope": "43Ca", "quadrupole_coupling_size_MHz": 1.27, "highest_NQR_line_MHz": 0.271}, "Pd": {"Vzz_1e21_V_per_m2": -3.9, "asymmetry": 0.22, "isotope": "105Pd", "quadrupole_coupling_size_MHz": 62.2, "highest_NQR_line_MHz": 18.5}, "Ga1": {"Vzz_1e21_V_per_m2": 7.74, "asymmetry": 0.24, "Vzz_axis": "along c", "isotope": "69Ga", "quadrupole_coupling_size_MHz": 32.0, "highest_NQR_line_MHz": 16.2}, "Ga2": {"Vzz_1e21_V_per_m2": 5.65, "asymmetry": 0.83, "Vzz_axis": "at right angles to c", "isotope": "69Ga", "quadrupole_coupling_size_MHz": 23.4, "highest_NQR_line_MHz": 13.0}}}, "structure": {"cell": {"a": 8.773, "c": 5.515}, "sites": [["Ca", "2a", 0, 0, 0], ["Pd", "8f", 0.25, 0.25, 0.25], ["Ga", "8i", 0.3509, 0, 0], ["Ga", "8j", 0.2791, 0.5, 0]], "relaxed_in": "r²SCAN", "starting_structure": "a calculated one from the Alexandria database"}, "ground_state": {"method": "r²SCAN", "program": "our DFT code", "energy_above_hull_meV_per_atom": 51, "magnetic_order": "none"}, "notes_on_the_results": {"notes": ["By Löwdin's projections, Ga1's p orbital along the axis of Vzz holds 0.58 electrons, and the two across it 0.77 each on average; Ga2's p orbital along the axis of Vzz holds 0.65 electrons, and the two across it 0.77 each on average. These counts move charge from anions to cations, so they compare only between sites with like neighbours, and to about 0.03 electron. In our tests an imbalance of under 0.2 electron followed the gradient poorly.", "At Ca and Pd, a coarser mesh of k-points may change the gradient by up to a quarter, or by 0.04 × 10²¹ V/m² where it is small.", "Where the asymmetry is near 1, Vzz's sign and axis say little."]}, "run_times": {"this_property": ["Our DFT code, r²SCAN single point with electric field gradients (13 atoms, 864 k-points): 25 s on 16 vCPUs (Intel Xeon).", "Our DFT code, r²SCAN single point with electric field gradients (13 atoms, 384 k-points): 27 s on 4 vCPUs (Intel Xeon).", "Our DFT code, r²SCAN single point (13 atoms, 384 k-points): 45 s on 4 vCPUs (Intel Xeon).", "Together these used 11 vCPU-minutes."]}}